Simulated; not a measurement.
{"formula": "CuGaO2", "space_group": "R-3m", "property": "core-level binding energy in X-ray photoemission", "of": {"line": "O 1s"}, "method": {"name": "HSE06 without the valence electrons' spin–orbit coupling, with a core electron taken out of one atom in a supercell of 64 atoms, and the valence electrons relaxed (ΔSCF)", "program": "dft", "known_error": "In our tests without moments, this calculation in HSE06 missed 25 measured lines of B to Ti by 0.45 eV on average, mostly on the low side."}, "notes": ["The hole leaves the supercell charged. The DFT code adds 0.43 eV for its periodic images, with the electrons' permittivity of 4.5 to 5.9 that it gives in r²SCAN.", "Counted from the valence band's top, an energy tells as much of that top as of the atom's charge, and a spectrum that is counted from the Fermi level would lie higher.", "The energies are the calculation's own, with no measured line to set their scale. In the supercell, the DFT code's search for a lower state of the electrons was off. Satellites, vibrations and surfaces are left out.", "The remaining notes are on the crystal's structure and ground state.", "r²SCAN puts Cu's and Ag's filled d levels too high, so such a compound's gap is typically 0.8 to 1.5 eV too narrow, and can close."], "values": {"binding_energy_from_the_valence_band_top_eV": 528.97, "counted_from": "the valence band's top"}, "structure": {"cell": {"a": 2.966, "c": 17.149}, "sites": [["Cu", "3a", 0, 0, 0], ["Ga", "3b", 0, 0, 0.5], ["O", "6c", 0, 0, 0.1079]], "relaxed_in": "r²SCAN", "starting_structure": "a calculated one from the Materials Project"}, "ground_state": {"method": "r²SCAN", "program": "dft", "energy_above_hull_meV_per_atom": 0, "magnetic_order": "none"}, "notes_on_the_results": {"notes": ["The same calculation in plain r²SCAN gives 530.47 eV. Part of that difference is the core's own, and alike in all of the element's crystals."]}, "run_times": {"this_property": ["HSE06 single point (4 atoms, 432 k-points): 8 s on 16 vCPUs (AMD EPYC).", "r²SCAN DFPT permittivity and Born charges with their ground state (4 atoms, 400 k-points, 400-point k-mesh for the density and further k-points of its own for the field's response): 9 s on 4 vCPUs (AMD EPYC).", "pydefect, image-charge correction: 1 s on 4 vCPUs (Intel Xeon).", "HSE06 ΔSCF core-level binding energy from a ground state and a spin-polarised core-hole run (64 atoms, 3×3×3 k-mesh): 18 min on 32 vCPUs (AMD EPYC).", "r²SCAN single point (4 atoms, 432 k-points): 4 s on 4 vCPUs (AMD EPYC).", "r²SCAN ΔSCF core-level binding energy from a ground state and a spin-polarised core-hole run (64 atoms, 3×3×3 k-mesh): 2.1 min on 16 vCPUs (AMD EPYC).", "Together these used 10 vCPU-hours."]}}